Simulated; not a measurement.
{"formula": "Rb2CuFeCl6", "space_group": "Fm-3m", "property": "Bader charges", "method": {"name": "r²SCAN+U (U = 2.5 eV on Fe), with Bader's analysis of the density", "program": "our DFT code", "known_error": "In our tests on over 100 crystals, our DFT code's and VASP's mean charges of an element differed by 0.01 e in the median, and by about 0.3 e at most, in perchlorates, where our DFT code's match a calculation with all the electrons."}, "notes": ["A Bader charge is not an oxidation state: in a salt it's usually smaller, and in an alloy it also counts how the atoms share the space.", "Our own script averages the atoms' charges, and gives any maximum of the density on a bond between two like atoms of a non-metal or metalloid to those atoms.", "The remaining notes are on the crystal's structure and ground state.", "r²SCAN binds monovalent Cu in halides too weakly against divalent Cu and the metal, by 0.3 to 0.5 eV for each Cu atom in our tests against measurement. So it makes the real CuCl, CuBr and CuI unstable, and halides with less Cu too stable.", "In our tests on five chlorides and bromides, the gap in r²SCAN with a U was up to 1.5 eV too narrow.", "r²SCAN+U can choose the wrong magnetic order, or give one to a crystal that really has none."], "caution": "The crystal's structure or ground state is in some doubt; see the notes after the results.", "structure": {"cell": {"a": 9.869}, "sites": [["Rb", "8c", 0.25, 0.25, 0.25], ["Cu", "4a", 0, 0, 0], ["Fe", "4b", 0.5, 0.5, 0.5], ["Cl", "24e", 0.2533, 0, 0]], "relaxed_in": "r²SCAN+U (U = 2.5 eV on Fe)", "starting_structure": "a calculated one from the Open Quantum Materials Database"}, "values": {"mean_charges_e": {"Rb": 0.88, "Cu": 0.83, "Fe": 1.58, "Cl": -0.7}, "mean_basin_volumes_Å3": {"Rb": 26.3, "Cu": 11.7, "Fe": 9.7, "Cl": 27.7}}, "ground_state": {"method": "r²SCAN+U", "program": "our DFT code", "energy_above_hull_meV_per_atom": 28, "magnetic_order": "antiferromagnetic"}, "notes_on_the_results": {"notes": ["The remaining notes are on the crystal's structure and ground state.", "In its magnetic order, a distortion strains the crystal by up to 2.1% and shifts atoms by up to 0.09 Å, which is averaged out in the structure that is given."]}, "run_times": {"this_property": ["Our DFT code, r²SCAN+U single point with Bader charges (20 atoms, 96 k-points, spin-polarised): 39 s on 16 vCPUs (Intel Xeon)."]}}